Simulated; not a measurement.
{"formula": "Ba2Sr2Y2Cu6O13", "space_group": "Fmm2", "property": "band gap", "method": {"name": "HSE06, without phonons or spin–orbit coupling", "program": "dft", "known_error": "In our tests on nine magnetic oxides of copper, HSE06's gap was always wider than the measured one, by 1.4 eV on average."}, "notes": ["Whether the gap is direct is left open, since the calculated cell is nearly 2 copies of a smaller one, whose bands it folds together.", "The remaining notes are on the crystal's structure and ground state.", "r²SCAN binds monovalent Cu in oxides too weakly against divalent Cu and the metal, by about 0.1 eV for each Cu atom in our test against measurement. So it makes Cu₂O unstable against CuO and Cu, though the real one is stable.", "r²SCAN can choose the wrong magnetic order, or give one to a crystal that really has none."], "structure": {"cell": {"a": 7.591, "b": 7.736, "c": 23.2}, "sites": [["Ba", "8d", 0.2429, 0, 0], ["Sr", "8d", 0.2438, 0, 0.193], ["Y", "8d", 0.2498, 0, 0.8425], ["Cu", "8c", 0, 0.2418, 0.0984], ["Cu", "8c", 0, 0.2483, 0.7717], ["Cu", "8c", 0, 0.249, 0.4116], ["O", "4a", 0, 0, 0.1063], ["O", "4a", 0, 0, 0.2771], ["O", "4a", 0, 0, 0.4032], ["O", "4a", 0, 0, 0.7827], ["O", "4a", 0, 0, 0.9062], ["O", "8b", 0.25, 0.25, 0.2803], ["O", "8b", 0.25, 0.25, 0.404], ["O", "8c", 0, 0.2181, 0.6747], ["O", "8c", 0, 0.2326, 0.5209]], "relaxed_in": "r²SCAN", "starting_structure": "a calculated one from the Materials Project"}, "values": {"band_gap_eV": 2.13, "gap_type": null, "least_direct_gap_eV": null, "sizes_of_the_largest_moments_within_atomic_spheres_μB": {"Cu": 0.68}}, "ground_state": {"method": "r²SCAN", "program": "dft", "energy_above_hull_meV_per_atom": 27, "band_gap_eV": 0.35, "magnetic_order": "antiferromagnetic"}, "run_times": {"this_property": ["HSE06 single point with band energies (25 atoms, 25 k-points, bands at 5 k-points, spin-polarised): 1.8 min on 16 vCPUs (AMD EPYC)."]}}